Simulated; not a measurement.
{"formula": "CrB", "space_group": "Cmcm", "property": "relaxed structure and ground state", "method": {"name": "HSEsol", "program": "dft", "in_general": "The crystal is relaxed with density functional theory in a plane-wave PAW code, using HSEsol, a hybrid of PBEsol with a quarter of exact exchange at short range, with spin. DFT starts from a learned potential's guess (PET-MAD or PET-OMat) where that lies near the starting structure, and from the starting structure too where the guess goes far. A few collinear magnetic orders are tried wherever a moment survives, and the relaxation keeps the starting symmetry unless such an order lowers it. All this is at 0 K, for perfectly ordered crystals, without zero-point energy, spin–orbit coupling, a Hubbard U or long-range dispersion forces. Here r²SCAN relaxes each crystal first and searches its magnetic orders. HSEsol then relaxes it again on a coarser k-mesh, and its energy is corrected to the usual mesh by the change that r²SCAN shows between the two. In HSE06, where we tested it, that leaves an error of about 2 meV per atom in an insulator, and up to 20 in a metal. Where both functionals give a crystal no moments and a gap of over 0.15 eV, and r²SCAN shows that the coarser mesh displaces its structure, that is corrected in the same way.", "caveats": ["In a magnetic alloy or element, HSEsol has several states of the d orbitals, and one of lower symmetry may lie below this one. In our tests in HSE06 one did in four of eight such metals, by 0.04 to 0.21 eV per atom.", "HSEsol keeps HSE06's screening length, which HSE06's authors chose partly by its agreement with 13 solids' measured band gaps."]}, "notes": ["In a magnetic alloy or element, HSEsol has several states of the d orbitals, and one of lower symmetry may lie below this one. In our tests in HSE06 one did in four of eight such metals, by 0.04 to 0.21 eV per atom.", "HSEsol began from r²SCAN's result, and ran on a coarser k-mesh. Its energy is corrected to the usual mesh by the change that r²SCAN shows between the two, which in a metal leaves it uncertain by 5 to 20 meV per atom."], "values": {"volume_Å3_per_atom": 8.15, "density_g_per_cm3": 6.4, "formation_energy_eV_per_atom": -0.197, "band_gap_eV": 0.0, "magnetic_order": "antiferromagnetic", "net_spin_moment_μB_per_formula_unit": 0.0, "largest_atomic_spin_moment_μB": 1.14}, "structure": {"cell": {"a": 2.871, "b": 7.797, "c": 2.911}, "sites": [["Cr", "4c", 0, 0.1458, 0.25], ["B", "4c", 0, 0.4348, 0.25]], "relaxed_in": "HSEsol", "starting_structure": "a measured one from the Crystallography Open Database", "before_relaxation": {"space_group": "Cmcm", "cell": {"a": 2.969, "b": 7.858, "c": 2.932}, "sites": [["Cr", "4c", 0, 0.1445, 0.25], ["B", "4c", 0, 0.435, 0.25]]}}, "measured": ["Measured at an unlisted temperature: a = 2.969 Å, b = 7.858 Å and c = 2.932 Å (Wyckoff, Crystal Structures, volume 1, 1963; COD 9008948). The relaxed volume is 4.7% smaller. In the measured cell, the relaxed fractional coordinates put every atom within 0.01 Å of its measured place."], "notes_on_the_results": {"notes": ["Relaxed CrB: space group Cmcm, 4 atoms in the primitive cell, 8.15 Å³ per atom, 6.40 g/cm³", "Neighbours: Cr has 7 B (4 at 2.14, 2 at 2.18 and 1 at 2.25 Å) and 10 Cr at 2.61 to 2.91 Å. B has 2 B at 1.78 Å (110° apart) and 7 Cr (4 at 2.14, 2 at 2.18 and 1 at 2.25 Å).", "Formation energy: −0.197 eV per atom, from antiferromagnetic bcc Cr (space group Im-3m) and α-rhombohedral B (space group R-3m).", "Magnetism: antiferromagnetic, with no net moment. Spins are opposed in half of the Cr–Cr pairs at 2.61 Å and in half at 2.70 Å. The spins form (001) layers 1.5 Å apart, two up and two down. The moments within atomic spheres, whose radii are about 0.4 of each atom's shortest bond and so grow with it, are Cr ±1.14, B ±0.04 μB. This order is the lowest that a search in r²SCAN found from 15 collinear starts. In r²SCAN itself, the best order with opposed spins lies 7.7 meV per Cr below parallel spins.", "This order strains the crystal by up to 0.2% and shifts atoms by up to 0.01 Å, which is averaged out in the structure above.", "r²SCAN had relaxed the crystal to 8.27 Å³ per atom.", "Band gap (HSEsol): none, so it is a metal."]}, "run_times": {"this_calculation": ["r²SCAN single point, 22 runs: from 4 s (4 atoms, 972 k-points, light settings) to 11 s (4 atoms, 864 k-points, spin-polarised, light settings) on 4 vCPUs (AMD EPYC), summing to 2.8 min.", "r²SCAN single point, 8 runs (spin-polarised): from 6 s (8 atoms, 486 k-points, light settings) to 24 s (8 atoms, 3,456 k-points) on 16 vCPUs, summing to 1.9 min.", "r²SCAN relaxation (4 atoms, 1,200 k-points, 6 steps): 9 s on 4 vCPUs (AMD EPYC).", "r²SCAN relaxation, 6 runs: from 9 s (4 atoms, 6,912 k-points, 7 steps) to 35 s (8 atoms, 486 k-points, spin-polarised, 9 steps) on 16 vCPUs, summing to 1.9 min.", "HSEsol single point, 5 runs: from 39 s (4 atoms, 768 k-points) to 20 min (8 atoms, 384 k-points, spin-polarised) on 16 vCPUs, summing to 31 min.", "HSEsol relaxation, 2 runs (spin-polarised): 12 min (8 atoms, 384 k-points, 5 steps) and 13 min (4 atoms, 768 k-points, 6 steps) on 16 vCPUs.", "Together these used 16 vCPU-hours."]}}